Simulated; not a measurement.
{"formula": "RhPd2Pt", "space_group": "P6_3/mmc", "property": "Bader charges", "method": {"name": "r²SCAN, with Bader's analysis of the density", "program": "our DFT code", "known_error": "In our tests on over 100 crystals, our DFT code's and VASP's mean charges of an element differed by 0.01 e in the median, and by about 0.3 e at most, in perchlorates, where our DFT code's match a calculation with all the electrons."}, "notes": ["A Bader charge is not an oxidation state: in a salt it's usually smaller, and in an alloy it also counts how the atoms share the space.", "Our own script averages the atoms' charges, and gives any maximum of the density on a bond between two like atoms of a non-metal or metalloid to those atoms.", "Electrons between the atoms, as in an electride, count as an atom's unless the density has a maximum there.", "The values leave out spin–orbit coupling.", "The remaining notes are on the crystal's structure and ground state.", "The magnetic orders were compared without spin–orbit coupling, which is strong on Rh, and can change which is lowest.", "r²SCAN can give a metal moments that are too large, or that the real one lacks, and can choose the wrong order."], "caution": "The crystal's structure or ground state is in some doubt; see the notes after the results.", "values": {"mean_charges_e": {"Rh": 0.08, "Pd": 0.03, "Pt": -0.14}, "mean_basin_volumes_Å3": {"Rh": 14.4, "Pd": 14.3, "Pt": 16.2}}, "structure": {"cell": {"a": 2.743, "c": 18.197}, "sites": [["Rh", "2a", 0, 0, 0], ["Pd", "4f", "1/3", "2/3", 0.6213], ["Pt", "2c", "1/3", "2/3", 0.25]], "relaxed_in": "r²SCAN", "starting_structure": "a calculated one from the Alexandria database"}, "ground_state": {"method": "r²SCAN", "program": "our DFT code", "energy_above_hull_meV_per_atom": 47, "magnetic_order": "antiferromagnetic", "kind_of_order_is_decided_in_this_method": false}, "notes_on_the_results": {"notes": ["The remaining notes are on the crystal's structure and ground state.", "The magnetic order is undecided, since the lowest states are too close to rank with confidence."]}, "run_times": {"this_property": ["Our DFT code, r²SCAN single point with Bader charges (8 atoms, 972 k-points, spin-polarised): 28 s on 16 vCPUs (AMD EPYC)."]}}